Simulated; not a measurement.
{"formula": "Mn2OF3", "space_group": "Pnma", "property": "magnetic ground state among collinear orders", "method": {"name": "r²SCAN+U (U = 1.7 eV on Mn)", "program": "dft", "known_error": "On oxides and halides with a U in our tests, it told rightly whether a magnet has a net moment or is an antiferromagnet in 158 of 184, missed measured ordered moments by 0.3 μB on average, and gave an order to 10 of 11 that really have none. Its competing phases and elements may have used any of our builds. Put on one zero, their energies agreed within 0.13 meV per atom in nine of ten, but about one magnetic run in fifty ended in another state."}, "notes": ["The moments are spins alone, and a site's is that within a sphere whose radius is about 0.4 of its atom's shortest bond.", "A label such as Mn1 counts that element's sites, in the structure's order.", "In our tests on five chlorides and bromides, the gap in r²SCAN with a U was up to 1.5 eV too narrow. We have tested no fluoride, whose gap may be several eV too narrow."], "caution": "Some of these results are doubtful; see the notes after them.", "structure": {"cell": {"a": 10.44, "b": 5.951, "c": 4.719}, "sites": [["Mn", "4a", 0, 0, 0], ["Mn", "4c", 0.2178, 0.25, 0.4561], ["O", "4c", 0.0676, 0.25, 0.1923], ["F", "4c", 0.3957, 0.25, 0.7069], ["F", "8d", 0.1599, -0.0001, 0.752]], "relaxed_in": "r²SCAN+U (U = 1.7 eV on Mn)", "starting_structure": "a calculated one from the Materials Project"}, "values": {"magnetic_order": "ferromagnetic", "kind_of_order_is_decided_in_this_method": true, "net_moment_μB_per_formula_unit": 9.0, "magnetisation_T": 1.43, "site_moments_μB": {"Mn1": 3.44, "Mn2": 4.1, "F1": 0.08, "F2": 0.06}, "list_of_orders": [{"order": "parallel spins", "energy_meV_per_magnetic_atom": 0}, {"order": "spins opposed in none of the Mn1–Mn1 pairs at 2.98 Å, all of the Mn1–Mn2 pairs at 3.31 Å and none at 3.47 Å", "energy_meV_per_magnetic_atom": 0.7}, {"order": "spins opposed in none of the Mn1–Mn1 pairs at 2.98 Å, 1/4 of the Mn1–Mn2 pairs at 3.31 Å and 1/4 at 3.47 Å", "energy_meV_per_magnetic_atom": 5.0}, {"order": "spins opposed in all of the Mn1–Mn1 pairs at 2.98 Å, half of the Mn1–Mn2 pairs at 3.31 Å and half at 3.47 Å", "energy_meV_per_magnetic_atom": 28}]}, "ground_state": {"method": "r²SCAN+U", "program": "dft", "energy_above_hull_meV_per_atom": 54}, "notes_on_the_results": {"notes": ["By their coarse meshes of k-points, the list's energies can be several meV off.", "Another structure of this formula, one from the Materials Project in space group Imma, lies 23 meV per atom below the crystal.", "This is the lowest state found from 41 collinear starts. The list's distances and energies, per Mn, are from rougher runs with fewer k-points, on the structure relaxed from parallel spins. The list leaves out further states, from +7.2 up.", "The electrons with a U may settle in several states, and this is the lowest that a search found in this cell."]}}